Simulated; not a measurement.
{"formula": "Li5GaO4", "space_group": "Pbca", "property": "phonon spectrum", "method": {"name": "harmonic phonons by finite displacements in r²SCAN", "program": "The DFT code for the forces and phonopy 4.13 for the interpolation, with our own scripts for the force constants and sums", "known_error": "In our tests of r²SCAN on insulators without moments, the highest optical frequency at Γ, without any longitudinal shift, was typically 1.3% from the measured one (91 crystals) and the entropy at 298 K 1.2% (62), with nine in ten within about 6 and 4%, but one soft polar mode was 30% too low."}, "notes": ["The force constants are from frozen waves at 8 distinct wavevectors, on a superlattice that is at least 18 Å across.", "The LO–TO splitting is from Born charges and ε∞ found by perturbation theory with r²SCAN.", "The optical frequencies at Γ are without the shift of the longitudinal modes.", "The sums over the modes are given whether or not the crystal survives to each temperature, and leave out anharmonicity and thermal expansion.", "An instability between the calculated wavevectors could be missed, as could a weak one to a uniform strain.", "The Debye temperature is that of a Debye spectrum with the same mean frequency, and can lie far from the usual one, which rests on the sound waves.", "The dispersion's lines are in the reciprocal axes of the conventional cell, and run from Γ up to the wave that doubles the primitive cell. A point with * is interpolated, which is least sure for the lowest branches, and can make a real mode imaginary. At ζ = 0 the longitudinal modes have their shift for that direction. Only the lowest and the highest modes are listed, and … stands for the rest.", "Wavevectors q are in the reciprocal axes of the conventional cell.", "The remaining notes are on the crystal's structure and ground state.", "The gap in r²SCAN is typically 20 to 30% too narrow, by our tests."], "structure": {"cell": {"a": 9.046, "b": 9.135, "c": 9.115}, "sites": [["Li", "8c", 0.1032, 0.1568, 0.1184], ["Li", "8c", 0.1044, 0.6465, 0.8729], ["Li", "8c", 0.127, 0.1211, 0.8543], ["Li", "8c", 0.164, 0.1202, 0.3927], ["Li", "8c", 0.1401, 0.6063, 0.6113], ["Ga", "8c", 0.1175, 0.6175, 0.1453], ["O", "8c", -0.0005, 0.7439, 0.0325], ["O", "8c", 0.0131, 0.0049, 0.2497], ["O", "8c", 0.2385, 0.7453, 0.2491], ["O", "8c", 0.2446, 0.5338, 0.0083]], "relaxed_in": "r²SCAN", "starting_structure": "a measured one from the Crystallography Open Database"}, "values": {"has_imaginary_modes": false, "highest_frequency_cm-1": 758, "optical_frequencies_at_gamma_cm-1": [120, 132, 133, 135, 137, 137, 142, 144, 146, 149, 151, 154, 154, 155, 156, 162, 163, 167, 169, 170, 175, 199, 201, 203, 208, 210, 222, 223, 223, 226, 231, 231, 239, 239, 241, 242, 252, 253, 253, 257, 260, 260, 261, 261, 264, 268, 270, 275, 279, 283, 284, 285, 290, 290, 292, 294, 296, 298, 300, 300, 303, 304, 308, 309, 309, 311, 311, 311, 314, 315, 317, 317, 319, 323, 325, 326, 327, 330, 330, 335, 338, 339, 342, 344, 347, 347, 349, 354, 354, 354, 357, 357, 363, 364, 366, 367, 368, 370, 373, 375, 375, 376, 380, 381, 383, 386, 392, 392, 393, 395, 401, 401, 402, 404, 409, 412, 412, 412, 413, 418, 420, 424, 424, 424, 426, 428, 429, 429, 429, 430, 432, 432, 433, 440, 441, 441, 444, 450, 450, 450, 455, 455, 456, 464, 465, 468, 469, 469, 476, 479, 481, 482, 488, 488, 489, 489, 492, 496, 496, 504, 505, 511, 511, 514, 515, 520, 524, 525, 526, 530, 531, 534, 539, 540, 541, 545, 550, 554, 554, 554, 555, 562, 563, 563, 566, 570, 571, 571, 572, 572, 576, 579, 580, 582, 583, 589, 591, 592, 593, 593, 593, 594, 595, 598, 599, 600, 606, 606, 607, 610, 611, 620, 623, 629, 631, 635, 635, 636, 638, 641, 647, 655, 663, 666, 668, 668, 672, 675, 691, 692, 717, 729, 733, 735, 739, 739, 746], "highest_longitudinal_frequency_at_gamma_cm-1": 758, "frequencies_at_zone_boundary_cm-1": {"q = (0, 0, 1/2)": [79, 79, 80, 80, 116, 116, 131, 131, 142, 142, 142, 142, 145, 145, 153, 153, 158, 158, 165, 165, 166, 166, 173, 173, 206, 206, 215, 215, 215, 215, 223, 223, 223, 223, 233, 233, 236, 236, 248, 248, 252, 252, 258, 258, 261, 261, 268, 268, 270, 270, 276, 276, 277, 277, 283, 283, 289, 289, 296, 296, 297, 297, 305, 305, 305, 305, 306, 306, 311, 311, 315, 315, 319, 319, 323, 323, 332, 332, 332, 332, 337, 337, 337, 337, 341, 341, 346, 346, 347, 347, 349, 349, 358, 358, 364, 364, 367, 367, 368, 368, 371, 371, 375, 375, 378, 378, 379, 379, 389, 389, 391, 391, 397, 397, 403, 403, 404, 404, 416, 416, 417, 417, 420, 420, 422, 422, 424, 424, 429, 429, 433, 433, 436, 436, 436, 436, 440, 440, 447, 447, 447, 447, 451, 451, 453, 453, 458, 458, 473, 473, 473, 473, 479, 479, 482, 482, 487, 487, 489, 489, 498, 498, 499, 499, 516, 516, 518, 518, 523, 523, 530, 530, 541, 541, 542, 542, 542, 542, 544, 544, 552, 552, 552, 552, 553, 553, 568, 568, 570, 570, 576, 576, 580, 580, 583, 583, 588, 588, 588, 588, 591, 591, 591, 591, 597, 597, 598, 598, 607, 607, 615, 615, 617, 617, 625, 625, 632, 632, 635, 635, 644, 644, 644, 644, 659, 659, 665, 665, 677, 677, 696, 696, 720, 720, 732, 732, 737, 737, 748, 748], "q = (0, 1/2, 0)": [79, 79, 81, 81, 118, 118, 133, 133, 138, 138, 141, 141, 146, 146, 152, 152, 154, 154, 163, 163, 165, 165, 172, 172, 208, 208, 209, 209, 218, 218, 222, 222, 230, 230, 233, 233, 242, 242, 242, 242, 254, 254, 257, 257, 258, 258, 265, 265, 270, 270, 277, 277, 287, 287, 289, 289, 290, 290, 298, 298, 301, 301, 302, 302, 302, 302, 306, 306, 313, 313, 314, 314, 318, 318, 322, 322, 325, 325, 328, 328, 334, 334, 334, 334, 336, 336, 348, 348, 349, 349, 349, 349, 352, 352, 357, 357, 360, 360, 369, 369, 372, 372, 383, 383, 386, 386, 390, 390, 397, 397, 397, 397, 398, 398, 400, 400, 408, 408, 410, 410, 413, 413, 418, 418, 419, 419, 425, 425, 430, 430, 432, 432, 435, 435, 436, 436, 440, 440, 444, 444, 445, 445, 450, 450, 458, 458, 461, 461, 471, 471, 473, 473, 477, 477, 483, 483, 489, 489, 493, 493, 498, 498, 503, 503, 514, 514, 520, 520, 521, 521, 524, 524, 528, 528, 534, 534, 536, 536, 553, 553, 553, 553, 559, 559, 561, 561, 568, 568, 573, 573, 573, 573, 574, 574, 582, 582, 587, 587, 588, 588, 593, 593, 597, 597, 598, 598, 601, 601, 607, 607, 614, 614, 616, 616, 617, 617, 625, 625, 634, 634, 643, 643, 646, 646, 662, 662, 671, 671, 684, 684, 689, 689, 725, 725, 728, 728, 732, 732, 753, 753], "q = (1/2, 0, 0)": [81, 81, 83, 83, 122, 122, 134, 134, 137, 137, 137, 137, 142, 142, 152, 152, 157, 157, 162, 162, 162, 162, 171, 171, 203, 203, 207, 207, 222, 222, 229, 229, 231, 231, 234, 234, 240, 240, 245, 245, 250, 250, 261, 261, 262, 262, 268, 268, 269, 269, 275, 275, 279, 279, 285, 285, 290, 290, 294, 294, 298, 298, 298, 298, 307, 307, 310, 310, 312, 312, 317, 317, 323, 323, 323, 323, 325, 325, 329, 329, 333, 333, 335, 335, 338, 338, 349, 349, 352, 352, 354, 354, 358, 358, 364, 364, 366, 366, 369, 369, 372, 372, 372, 372, 376, 376, 386, 386, 390, 390, 393, 393, 396, 396, 399, 399, 402, 402, 409, 409, 410, 410, 422, 422, 424, 424, 425, 425, 428, 428, 429, 429, 431, 431, 434, 434, 441, 441, 445, 445, 450, 450, 456, 456, 460, 460, 460, 460, 466, 466, 470, 470, 477, 477, 479, 479, 488, 488, 497, 497, 503, 503, 506, 506, 511, 511, 521, 521, 528, 528, 532, 532, 537, 537, 540, 540, 547, 547, 548, 548, 554, 554, 556, 556, 560, 560, 566, 566, 568, 568, 573, 573, 574, 574, 580, 580, 582, 582, 586, 586, 590, 590, 592, 592, 600, 600, 604, 604, 607, 607, 610, 610, 616, 616, 621, 621, 629, 629, 636, 636, 642, 642, 646, 646, 660, 660, 665, 665, 679, 679, 690, 690, 726, 726, 729, 729, 735, 735, 751, 751], "q = (0, 1/2, 1/2)": [95, 95, 95, 95, 112, 112, 112, 112, 138, 138, 138, 138, 152, 152, 152, 152, 152, 152, 152, 152, 171, 171, 171, 171, 215, 215, 215, 215, 218, 218, 218, 218, 229, 229, 229, 229, 238, 238, 238, 238, 257, 257, 257, 257, 266, 266, 266, 266, 277, 277, 277, 277, 283, 283, 283, 283, 291, 291, 291, 291, 299, 299, 299, 299, 308, 308, 308, 308, 315, 315, 315, 315, 324, 324, 324, 324, 328, 328, 328, 328, 334, 334, 334, 334, 342, 342, 342, 342, 346, 346, 346, 346, 358, 358, 358, 358, 366, 366, 366, 366, 371, 371, 371, 371, 384, 384, 384, 384, 395, 395, 395, 395, 401, 401, 401, 401, 411, 411, 411, 411, 417, 417, 417, 417, 423, 423, 423, 423, 432, 432, 432, 432, 433, 433, 433, 433, 438, 438, 438, 438, 449, 449, 449, 449, 460, 460, 460, 460, 472, 472, 472, 472, 476, 476, 476, 476, 493, 493, 493, 493, 506, 506, 506, 506, 516, 516, 516, 516, 520, 520, 520, 520, 534, 534, 534, 534, 547, 547, 547, 547, 553, 553, 553, 553, 563, 563, 563, 563, 576, 576, 576, 576, 578, 578, 578, 578, 586, 586, 586, 586, 591, 591, 591, 591, 602, 602, 602, 602, 612, 612, 612, 612, 617, 617, 617, 617, 629, 629, 629, 629, 654, 654, 654, 654, 659, 659, 659, 659, 686, 686, 686, 686, 723, 723, 723, 723, 741, 741, 741, 741], "q = (1/2, 0, 1/2)": [96, 96, 96, 96, 112, 112, 112, 112, 137, 137, 137, 137, 148, 148, 148, 148, 159, 159, 159, 159, 167, 167, 167, 167, 210, 210, 210, 210, 221, 221, 221, 221, 229, 229, 229, 229, 246, 246, 246, 246, 257, 257, 257, 257, 261, 261, 261, 261, 278, 278, 278, 278, 283, 283, 283, 283, 293, 293, 293, 293, 296, 296, 296, 296, 306, 306, 306, 306, 317, 317, 317, 317, 326, 326, 326, 326, 331, 331, 331, 331, 336, 336, 336, 336, 339, 339, 339, 339, 350, 350, 350, 350, 359, 359, 359, 359, 370, 370, 370, 370, 372, 372, 372, 372, 385, 385, 385, 385, 390, 390, 390, 390, 398, 398, 398, 398, 404, 404, 404, 404, 415, 415, 415, 415, 426, 426, 426, 426, 430, 430, 430, 430, 434, 434, 434, 434, 445, 445, 445, 445, 453, 453, 453, 453, 455, 455, 455, 455, 465, 465, 465, 465, 476, 476, 476, 476, 494, 494, 494, 494, 501, 501, 501, 501, 517, 517, 517, 517, 528, 528, 528, 528, 538, 538, 538, 538, 548, 548, 548, 548, 553, 553, 553, 553, 560, 560, 560, 560, 566, 566, 566, 566, 582, 582, 582, 582, 586, 586, 586, 586, 597, 597, 597, 597, 600, 600, 600, 600, 611, 611, 611, 611, 616, 616, 616, 616, 636, 636, 636, 636, 644, 644, 644, 644, 662, 662, 662, 662, 684, 684, 684, 684, 726, 726, 726, 726, 739, 739, 739, 739], "q = (1/2, 1/2, 0)": [99, 99, 99, 99, 110, 110, 110, 110, 135, 135, 135, 135, 144, 144, 144, 144, 155, 155, 155, 155, 172, 172, 172, 172, 209, 209, 209, 209, 221, 221, 221, 221, 238, 238, 238, 238, 246, 246, 246, 246, 252, 252, 252, 252, 263, 263, 263, 263, 279, 279, 279, 279, 282, 282, 282, 282, 294, 294, 294, 294, 302, 302, 302, 302, 305, 305, 305, 305, 314, 314, 314, 314, 320, 320, 320, 320, 326, 326, 326, 326, 337, 337, 337, 337, 343, 343, 343, 343, 350, 350, 350, 350, 357, 357, 357, 357, 367, 367, 367, 367, 376, 376, 376, 376, 382, 382, 382, 382, 390, 390, 390, 390, 402, 402, 402, 402, 406, 406, 406, 406, 416, 416, 416, 416, 420, 420, 420, 420, 430, 430, 430, 430, 434, 434, 434, 434, 443, 443, 443, 443, 451, 451, 451, 451, 456, 456, 456, 456, 471, 471, 471, 471, 483, 483, 483, 483, 493, 493, 493, 493, 503, 503, 503, 503, 513, 513, 513, 513, 527, 527, 527, 527, 534, 534, 534, 534, 545, 545, 545, 545, 556, 556, 556, 556, 565, 565, 565, 565, 569, 569, 569, 569, 581, 581, 581, 581, 588, 588, 588, 588, 594, 594, 594, 594, 602, 602, 602, 602, 607, 607, 607, 607, 617, 617, 617, 617, 629, 629, 629, 629, 648, 648, 648, 648, 664, 664, 664, 664, 685, 685, 685, 685, 726, 726, 726, 726, 740, 740, 740, 740], "q = (1/2, 1/2, 1/2)": [106, 106, 106, 106, 114, 114, 114, 114, 117, 117, 117, 117, 125, 125, 125, 125, 167, 167, 167, 167, 174, 174, 174, 174, 214, 214, 214, 214, 220, 220, 220, 220, 230, 230, 230, 230, 246, 246, 246, 246, 264, 264, 264, 264, 264, 264, 264, 264, 279, 279, 279, 279, 289, 289, 289, 289, 297, 297, 297, 297, 298, 298, 298, 298, 304, 304, 304, 304, 318, 318, 318, 318, 323, 323, 323, 323, 327, 327, 327, 327, 335, 335, 335, 335, 338, 338, 338, 338, 345, 345, 345, 345, 353, 353, 353, 353, 372, 372, 372, 372, 375, 375, 375, 375, 385, 385, 385, 385, 385, 385, 385, 385, 400, 400, 400, 400, 406, 406, 406, 406, 418, 418, 418, 418, 420, 420, 420, 420, 433, 433, 433, 433, 434, 434, 434, 434, 446, 446, 446, 446, 447, 447, 447, 447, 459, 459, 459, 459, 464, 464, 464, 464, 487, 487, 487, 487, 488, 488, 488, 488, 503, 503, 503, 503, 512, 512, 512, 512, 530, 530, 530, 530, 536, 536, 536, 536, 546, 546, 546, 546, 552, 552, 552, 552, 563, 563, 563, 563, 571, 571, 571, 571, 581, 581, 581, 581, 583, 583, 583, 583, 597, 597, 597, 597, 599, 599, 599, 599, 612, 612, 612, 612, 618, 618, 618, 618, 637, 637, 637, 637, 641, 641, 641, 641, 663, 663, 663, 663, 685, 685, 685, 685, 730, 730, 730, 730, 733, 733, 733, 733]}, "dispersion_cm-1": {"(ζ, 0, 0)": {"ζ = 0": [0, 0, 0, 120, 132, 133, 135, 137, 137, 142, 144, 146, 149, 151, 154, 154, 155, "…", 735, 739, 739, 746, 758], "ζ = 1/4*": [42, 43, 65, 113, 118, 129, 133, 134, 138, 139, 140, 144, 144, 149, 152, "…", 734, 736, 742, 744, 756], "ζ = 1/2": [81, 81, 83, 83, 122, 122, 134, 134, 137, 137, 137, 137, 142, 142, 152, 152, 157, 157, 162, 162, 162, 162, 171, 171, 203, 203, 207, 207, 222, 222, 229, 229, "…", 690, 690, 726, 726, 729, 729, 735, 735, 751, 751]}, "(0, ζ, 0)": {"ζ = 0": [0, 0, 0, 120, 132, 133, 135, 137, 137, 142, 144, 146, 149, 151, 154, 154, 155, "…", 734, 735, 739, 746, 758], "ζ = 1/4*": [41, 42, 62, 112, 114, 126, 136, 137, 138, 143, 144, 146, 150, 151, 152, "…", 732, 732, 732, 736, 748, 757], "ζ = 1/2": [79, 79, 81, 81, 118, 118, 133, 133, 138, 138, 141, 141, 146, 146, 152, 152, 155, 155, 163, 163, 165, 165, 172, 172, 208, 208, 209, 209, 218, 218, "…", 689, 689, 725, 725, 728, 728, 732, 732, 753, 753]}, "(0, 0, ζ)": {"ζ = 0": [0, 0, 0, 120, 132, 133, 135, 137, 137, 142, 144, 146, 149, 151, 154, 155, 155, "…", 735, 736, 739, 746, 754], "ζ = 1/4*": [41, 41, 62, 109, 113, 131, 137, 137, 139, 141, 144, 144, 150, 150, 151, "…", 734, 734, 743, 743, 752], "ζ = 1/2": [79, 79, 80, 80, 116, 116, 131, 131, 142, 142, 142, 142, 145, 145, 153, 153, 158, 158, 165, 165, 166, 166, 173, 173, 206, 206, 215, 215, 215, 215, "…", 696, 696, 720, 720, 731, 731, 737, 737, 748, 748]}}, "density_of_states": {"bin_width_cm-1": 40, "percent_of_modes": [0, 1, 2, 5, 3, 5, 6, 9, 9, 8, 9, 7, 6, 7, 9, 6, 3, 1, 3]}, "mean_frequency_cm-1": 414, "mean_frequency_by_element_cm-1": {"Li": 441, "Ga": 252, "O": 421}, "debye_temperature_of_the_mean_frequency_K": 795, "widest_gap_cm-1": 24, "branch_groups": [{"branches": 24, "range_cm-1": [0, 175], "kinetic_energy_percent": {"Ga": 61, "O": 27, "Li": 11}}, {"branches": 208, "range_cm-1": [199, 697], "kinetic_energy_percent": {"Li": 55, "O": 41}}, {"branches": 8, "range_cm-1": [717, 758], "kinetic_energy_percent": {"O": 62, "Li": 36}}], "zero_point_energy_meV_per_atom": 77.1, "vibrational_free_energy_meV_per_atom": {"50 K": 77, "100 K": 76, "200 K": 71, "298 K": 60, "600 K": -9, "1000 K": -154}, "vibrational_entropy_J_per_K_mol_atoms": {"50 K": 0.4, "100 K": 2.1, "200 K": 8.0, "298 K": 14.2, "600 K": 28.7, "1000 K": 40.7}, "isochoric_heat_capacity_J_per_K_mol_atoms": {"50 K": 1.0, "100 K": 4.7, "200 K": 12.9, "298 K": 17.8, "600 K": 22.8, "1000 K": 24.1}, "isochoric_specific_heat_at_298_K_J_per_g_K": 1.06, "mean_on_site_force_constant_N_per_m": {"Li": 87, "Ga": 389, "O": 194}, "rms_displacement_along_one_axis_at_298_K_Å": {"Li": 0.102, "Ga": 0.069, "O": 0.08}, "rms_displacement_along_one_axis_at_0_K_Å": {"Li": 0.079, "Ga": 0.037, "O": 0.056}, "rms_displacement_by_axis_at_298_K_Å": {"Li": {"a": 0.102, "b": 0.101, "c": 0.103}, "Ga": {"a": 0.067, "b": 0.07, "c": 0.069}, "O": {"a": 0.08, "b": 0.08, "c": 0.081}}}, "ground_state": {"method": "r²SCAN", "program": "dft", "energy_above_hull_meV_per_atom": 0, "magnetic_order": "none"}, "notes_on_the_results": {"notes": ["The zone's boundary is listed only where a wave doubles the cell. The softest mode there has 47% of its kinetic energy on Ga, 35% on O and 19% on Li, and moves the atoms mostly along b."]}, "run_times": {"this_property": ["r²SCAN single point, 272 runs: from 11 s (80 atoms, 16 k-points) to 99 s (160 atoms, 8 k-points) on 16 vCPUs, summing to 2.3 h.", "r²SCAN DFPT permittivity and Born charges with their ground state (80 atoms, 3×3×3 k-mesh, further k-points of its own for the field's response): 30 s on 16 vCPUs (AMD EPYC).", "phonopy, phonon spectrum and thermal properties from given force constants (80 atoms): 21 s on 4 vCPUs (AMD EPYC).", "phonopy, phonon density of states from given force constants (80 atoms): 5 s on 4 vCPUs (AMD EPYC).", "phonopy, phonon dispersion from given force constants (80 atoms): 4 s on 4 vCPUs (AMD EPYC).", "Together these used 36 vCPU-hours."]}}